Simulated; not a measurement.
{"step": "Ti(NH)I3* → Ti(NH)I2* + I*", "face": "TiN(100)", "about": "Part of a network of reactions for the thermal atomic layer deposition of TiN on itself. The slab was cut from the crystal at rev-vdW-DF2's lattice (a = 4.230 Å), and is 6.4 Å thick, with its lowest 50% of atoms held and N and Ti outermost. In rev-vdW-DF2 it had the lowest surface energy of 6 endings with the film's own formula, of 6 low-index faces that aren't polar, each in its smallest cell. In rev-vdW-DF2's tests of this slab with Cl, CO and an adatom, a finer k-mesh than the energies' moved an energy of adsorption by up to 0.03 eV (1.4%), a wider cell (where the site was the same) by 0.010 eV (0.5%), and more held layers by 0.12 eV (6.2%), where the percentages are of those energies' mean size. Its low work function can bring the program's warning of density in the vacuum, but 7.5 Å more vacuum moved the energies of NH₃, NH₂ and Br by under 0.001 eV (0.1% of their binding). Vibrations are taken on a rigid slab, so by the reduced mass the stretch of a bond to one of its N, other than H's, can be a quarter or more too low.", "method": "Plane-wave PAW DFT in our DFT code. rev-vdW-DF2 made the structures and vibrations, from starts that learned potentials proposed, and r²SCAN+rVV10, optB88-vdW and RPBE are single points on those structures. optB88-vdW is close kin to rev-vdW-DF2, so their agreement shows little, and RPBE has no dispersion, so it binds large fragments too weakly. A star marks what is adsorbed. Each fragment is alone in its cell on a clean face, where a film that grows is crowded and rough. Energies are electronic, with no zero-point energy unless they say so. The slab is Ti48N48, with its lowest 48 atoms held, in a cell of 1.07 nm² by 22.5 Å, with a dipole correction. Its k-mesh is 2×2 shifted for structures and 3×3 for energies, which are extrapolated from a Gaussian smearing of 0.2 eV. Each energy had a search for lower electronic states. rev-vdW-DF2's also tested for a magnet, and the other methods have spin only where it found one. Wavenumbers are with the slab held still, so by the reduced mass the stretch of a bond to one of its atoms is too low, by up to about half where that atom is much the lighter. Reactants and products are each at their lowest found, and apart, from runs that aren't among those timed here. Atoms count as bonded within 1.22 times the sum of their covalent radii plus 0.1 Å, and hollows of different stacking aren't told apart.", "search": "The learned potential PET-MAD began 18 scans and 40 guesses with the bonds half made, and refined the lowest, which it also tried at 24 other places. Another learned potential climbed from 32 copies of the lowest tops. DFT tried 2 of the lowest paths, and a lower one may exist. Moves between sites and conformers are taken to be faster than the step. One calculator jumped between all these structures, which is the likely cause of any warning on its trajectory's energy.", "known_errors": ["Against 15 barriers of small molecules on Ru, Rh, Ir and NiAl, derived from measurements (three are those of functionals that match molecular beams, one of them RPBE), the mean absolute error was 0.41 eV (46% of the mean size) in rev-vdW-DF2, 0.50 (55%) in r²SCAN+rVV10, 0.35 (39%) in optB88-vdW and 0.16 (18%) in RPBE. On average rev-vdW-DF2 put the 7 from the gas 0.56 eV (77%) too low, the 5 splittings on the surface 0.29 eV (31%) too low and the 3 recombinations 0.28 eV (22%) too high. In rev-vdW-DF2, 29 differences between them of over 0.2 eV (0.87 on average) were 58% off, and 86% had the right sign. So rev-vdW-DF2 missed our pass mark (0.2 eV and 25%, with differences under 50% off and 85% right in sign). RPBE met it. Trends between faces are barely tested. No measured case had a halogen, a precursor or a large ligand, or was on Mo or a silicide.", "In all 26 whole reactions that were checked against tabulated enthalpies (of metal halides, carbonyls and RuO₄), all four methods put the way from the gaseous precursor to the film too far uphill, by a mean 1.6 to 1.9 eV a molecule (47% to 57% of the mean size). Their spread doesn't show this error, and how it's shared among the steps is unknown.", "A random 162 steps were searched again on PET-MAD alone, about three times as hard and from another seed. In rev-vdW-DF2 its top was over 0.1 eV lower (about 14% of a typical barrier) in 24, and that much higher in 11. Only 10 of the lower ones were converged saddles that lead to the products, and those were at most 0.5 eV lower.", "As a test of the program alone, VASP made r²SCAN+rVV10 single points on the same structures for 1099 steps of smaller fragments without spin. Its barriers differed from our DFT code's by a mean 0.004 eV (0.6% of their mean size), and by at most 0.03."], "outcome": "The top is a saddle that was converged on DFT's forces, with a negative curvature along its mode. DFT relaxations from its two sides gave the structures before and after it. Those could stop at 0.05 eV/Å, so either may be a shelf and no true minimum.", "top_above_the_reactants_eV": {"rev-vdW-DF2": 0.45, "r²SCAN+rVV10": 0.47, "optB88-vdW": 0.43, "RPBE": 0.37, "range": "0.10 eV, 23% of their mean size (0.04 eV without RPBE)"}, "reaction_energy_eV": {"rev-vdW-DF2": 0.35, "r²SCAN+rVV10": 0.32, "optB88-vdW": 0.32, "RPBE": 0.03, "range": "0.32 eV, 125% of their mean size (0.03 eV without RPBE)", "signs": "too near zero to tell"}, "rates": {"about": "By transition-state theory, at kT/h over the highest in free energy of the top and the two sides, with no tunnelling, diffusion or count of equivalent paths. Where two fragments meet, a constant is per site, and is to be multiplied by both coverages. The adsorbate's atoms vibrate harmonically on a rigid slab, with imaginary modes and those under 50 cm⁻¹ raised to that, which understates the entropy of what is loosely bound.", "°C": [200, 300, 400], "forward": {"rev-vdW-DF2_zero_point_change_to_the_top_eV": -0.01, "rev-vdW-DF2_prefactor_over_the_top_at_300_°C_per_s": "3.8e+12", "log10_rate_constant_per_s": {"rev-vdW-DF2": [7.8, 8.7, 9.3], "r²SCAN+rVV10": [7.6, 8.5, 9.1], "optB88-vdW": [8.1, 8.9, 9.4], "RPBE": [8.7, 9.4, 9.9], "range": [1.1, 0.9, 0.8], "range_without_RPBE": [0.5, 0.4, 0.3]}}, "backward": {"rev-vdW-DF2_zero_point_change_to_the_top_eV": 0.0, "rev-vdW-DF2_prefactor_over_the_top_at_300_°C_per_s": "8.8e+11", "log10_rate_constant_per_s": {"rev-vdW-DF2": [10.8, 11.0, 11.1], "r²SCAN+rVV10": [10.3, 10.6, 10.8], "optB88-vdW": [10.8, 11.0, 11.1], "RPBE": [8.3, 8.9, 9.4], "range": [2.5, 2.1, 1.7], "range_without_RPBE": [0.5, 0.4, 0.3]}}}, "in_rev-vdW-DF2": {"apart": {"Ti(NH)I3*": "Ti to 1 N and 4 Ti; I to 1 Ti (×3); N to 1 Ti", "Ti(NH)I2*": "Ti to 1 N and 4 Ti; I to 1 Ti (×2); N to 1 Ti", "I*": "I to 1 Ti"}, "along_the_path": {"before": {"eV_against_the_top_on_the_structures_mesh": -0.45, "parting_Ti1–I2_Å": 2.9, "bonded": "Ti to 1 N and 4 Ti; I to 1 Ti (×3); N to 1 Ti"}, "top": {"eV_against_the_top_on_the_structures_mesh": 0.0, "parting_Ti1–I2_Å": 4.25, "bonded": "Ti to 1 N and 4 Ti; I to 1 Ti (×3); N to 1 Ti"}, "after": {"eV_against_the_top_on_the_structures_mesh": -0.08, "parting_Ti1–I2_Å": 5.35, "bonded": "Ti to 1 N and 4 Ti; I to 1 Ti (×3); N to 1 Ti"}}, "at_the_top": {"bonds_to_the_slab_Å": {"Ti1–N(s)": [1.99], "Ti1–Ti(s)": [2.81, 3.06, 3.13, 3.32], "I2–Ti(s)": [2.92], "I3–Ti(s)": [2.97], "I4–Ti(s)": [3.04], "N5–Ti(s)": [2.02]}, "own_bonds_Å": {"Ti1–I3": 2.69, "Ti1–I4": 2.69, "Ti1–N5": 1.8, "N5–H6": 1.02}, "bader_charge_e": -0.93, "bader_charges_e": {"Ti1": 1.63, "I2": -0.59, "I3": -0.54, "I4": -0.56, "N5": -1.25, "H6": 0.39}, "work_function_eV": {"clean": 3.17, "with_it": 4.47}, "d_band_centre_of_the_bonded_atoms_when_clean_eV": 0.79, "largest_move_of_a_slab_atom_Å": 0.21, "wavenumbers_cm-1": "17i 34 38 54 59 67 77 97 109 154 213 290 309 420 426 566 745 3405", "structure_Å": "Ti1 0.00 0.00 2.11; I2 -4.20 0.37 2.70; I3 -0.77 2.46 2.90; I4 -0.18 -2.54 2.97; N5 1.78 0.26 2.06; H6 2.54 0.36 2.74; Ti(s) 1.88 0.31 0.04; Ti(s) -2.44 -0.53 -0.08; Ti(s) 0.14 -2.27 -0.04; Ti(s) -0.70 2.05 -0.05; N(s) -0.27 -0.10 0.15; Ti(s) -4.84 1.13 -0.04"}}, "run_times": ["a search for a fragment's poses with the learned potential PET-MAD (102 atoms): 435 s on 16 vCPUs (AMD EPYC).", "a search for a step's saddles with the learned potential PET-MAD (102 atoms): 517 s on 16 vCPUs (Intel Xeon).", "rev-vdW-DF2 search for a saddle and its ends in our DFT code, with the learned potential PET-MAD choosing the steps, 2 runs (102 atoms): 377 to 753 s each on 16 vCPUs (AMD EPYC).", "rev-vdW-DF2 relaxation of a slab in our DFT code (96 atoms): 72 s on 16 vCPUs (Intel Xeon).", "rev-vdW-DF2 single point on a slab in our DFT code, with a search for lower electronic states, 3 runs (96 to 102 atoms): 50 to 470 s each on 16 vCPUs (AMD EPYC, Intel Xeon).", "r²SCAN+rVV10 single point on a slab in our DFT code, with a search for lower electronic states, 2 runs (96 to 102 atoms): 131 to 134 s each on 16 vCPUs (AMD EPYC).", "optB88-vdW single point on a slab in our DFT code, with a search for lower electronic states, 2 runs (96 to 102 atoms): 105 to 211 s each on 16 vCPUs (Intel Xeon).", "RPBE single point on a slab in our DFT code, with a search for lower electronic states, 2 runs (96 to 102 atoms): 47 to 62 s each on 16 vCPUs (Intel Xeon).", "searches for saddles and their ends with a learned potential, and not DFT (102 atoms): 22 s on one shared H100.", "rev-vdW-DF2 force constants of an adsorbate by finite differences in our DFT code (102 atoms): 632 s on 16 vCPUs (Intel Xeon)."]}